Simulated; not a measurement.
{"formula": "Cd3BeO4", "space_group": "Pmn2_1", "property": "band gap", "method": {"name": "HSE06, without phonons or spin–orbit coupling, but for the values that name the coupling", "program": "dft", "known_error": "In our tests on 31 oxides and halides of Zn, Cd, Ga, In, Ge, Sn or Sb, HSE06's gap was nearly always narrower than the measured one, by 0.55 eV on average."}, "structure": {"cell": {"a": 6.666, "b": 5.839, "c": 5.415}, "sites": [["Cd", "2a", 0, 0.1474, 0], ["Cd", "4b", 0.2449, 0.3259, 0.4961], ["Be", "2a", 0, 0.8228, 0.4931], ["O", "2a", 0, 0.0914, 0.5959], ["O", "2a", 0, 0.818, 0.1909], ["O", "4b", 0.2081, 0.6884, 0.5922]], "relaxed_in": "r²SCAN", "starting_structure": "a calculated one from the Alexandria database"}, "values": {"band_gap_eV": 1.84, "gap_type": "direct", "valence_top_at": "Γ", "conduction_bottom_at": "Γ", "least_direct_gap_eV": 1.84, "band_gap_with_spin_orbit_eV": 1.84}, "ground_state": {"method": "r²SCAN", "program": "dft", "energy_above_hull_meV_per_atom": 107, "band_gap_eV": 0.86, "magnetic_order": "none"}, "notes_on_the_results": {"notes": ["Spin–orbit coupling doesn't change the gap in r²SCAN on this structure, and so is taken not to change HSE06's."]}, "run_times": {"this_property": ["HSE06 single point with band energies (16 atoms, 90 k-points, bands at 1 k-point): 36 s on 16 vCPUs (AMD EPYC).", "r²SCAN+SOC single point with band energies (16 atoms, 72 k-points, with a search for the band edges over many further k-points): 53 s on 16 vCPUs (AMD EPYC).", "Together these used 24 vCPU-minutes.", "Of these, the runs added for a study of the band edges with spin–orbit coupling (methods run: r²SCAN+SOC) used 14 vCPU-minutes.", "A calculation may also rest on runs that weren't added for it."]}}